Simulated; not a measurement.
{"formula": "Bi2OS2", "space_group": "Cmc2_1", "property": "refractive index and optical absorption", "method": {"name": "r²SCAN by independent particles, moved to HSE06's gap, without excitons, local fields, phonons or spin–orbit coupling", "program": "dft", "known_error": "In our tests on 54 crystals with direct gaps over 1.2 eV, it missed the refractive index measured below the gap by 3% on average, while Abbe numbers were about a quarter too high, and absorption near the edge was often only half the measured."}, "notes": ["If p, d or f levels of Bi form a band edge, spin–orbit coupling mixes them, which can brighten a weak or forbidden transition, though not one that parity forbids, and can shrink the spread between polarisations.", "The onsets share the error of HSE06's gap. In our tests on 56 compounds of Tl, Pb or Bi, HSE06 without spin–orbit coupling missed the measured gap by 0.5 eV on average, and was usually too wide.", "Coordinates of k are in the reciprocal axes of the conventional cell.", "The remaining notes are on the crystal's structure and ground state.", "Without spin–orbit coupling, the gap in r²SCAN of a compound of Pb, Bi or Po can be far wider than the real one, as it is in PbTe and Bi₂Te₃.", "With spin–orbit coupling a gap in r²SCAN is usually too narrow, so it needn't be nearer the real one than the gap without."], "caution": "Some of these results are doubtful; see the notes after them.", "values": {"refractive_index_at_long_wavelengths": 3.12, "electronic_permittivity": 9.75, "refractive_index_at_589_nm": 3.6, "refractive_index_at_589_nm_by_polarisation": {"along a": 3.78, "along b": 3.66, "along c": 3.34}, "birefringence_at_long_wavelengths": 0.306, "birefringence_at_589_nm": 0.437, "abbe_number": null, "onset_of_direct_absorption_at_1_per_μm_eV": 2.37, "onset_above_band_gap_eV": 0.32, "onset_of_direct_absorption_at_10_per_μm_eV": 2.77, "direct_absorption_at_589_nm_per_μm": 0, "efficiency_of_an_ideal_solar_cell_0.5_μm_thick_by_direct_absorption_percent": 12.7}, "structure": {"cell": {"a": 3.924, "b": 15.401, "c": 7.515}, "sites": [["Bi", "4a", 0, 0.0577, 0], ["Bi", "4a", 0, 0.3298, 0.1389], ["O", "4a", 0, 0.1005, 0.7203], ["S", "4a", 0, 0.2989, 0.5002], ["S", "4a", 0, 0.4545, 0.8685]], "relaxed_in": "r²SCAN", "starting_structure": "a calculated one from the Alexandria database"}, "ground_state": {"method": "r²SCAN", "program": "dft", "energy_above_hull_meV_per_atom": 33, "magnetic_order": "none"}, "notes_on_the_results": {"notes": ["Every transition is moved up by 0.33 eV, which makes the least direct gap 2.18 eV, as in HSE06. The band gap in HSE06 is 2.05 eV, and without phonons nothing is absorbed between the two.", "The transition across r²SCAN's least direct gap, at a point near k = (0.37, 1, 0), is weak: its Kane energy 2|p|²/m is 0.01 eV, as a mean over polarisations (0.00 along a, 0.04 along b and 0.00 along c). The first transition at that point whose mean Kane energy is 1 eV or more lies 0.51 eV higher.", "Some polarisation reaches 1 per μm at 2.35 eV, and at 2.57 eV all of them do, a spread of 0.22 eV. By axis, it is first reached at 2.57 eV along a, 2.35 eV along b and 2.38 eV along c.", "Up to 9 eV, the mean ε₂, smoothed, has a peak of 19 at 4.4 eV.", "The mean index rises by 0.5875 from 656 to 486 nm, for an Abbe number of 4.4, which doesn't count, since the crystal absorbs at or near those wavelengths.", "Sunlight (AM1.5G) offers 13.5 mA/cm² above the band gap of 2.05 eV, of which a film 500 nm thick on a mirror, with no reflection at its front, absorbs 8.0 by direct transitions. With only the radiative loss of a perfect absorber with that gap, a film's efficiency would be 12.7%.", "Spin–orbit coupling, which is left out, narrows the least direct gap by 0.59 eV, and may move the onsets by as much. The absorption at 589 nm could then be much stronger. A solar cell's efficiency could be far from this one.", "The remaining notes are on the crystal's structure and ground state.", "The crystal lies 33 meV per atom above another structure of this formula, one from the Materials Project in space group P4/nmm."]}, "run_times": {"this_property": ["HSE06 single point with band energies (10 atoms, 48 k-points, bands at 4 k-points): 27 s on 16 vCPUs (AMD EPYC).", "r²SCAN single point with independent-particle optics, 2 runs (10 atoms, 80 k-points): 19 s (1 k-point for the optics, 18 empty bands) and 2.0 min (43 empty bands) on 4 vCPUs (AMD EPYC).", "Together these used 16 vCPU-minutes."]}}